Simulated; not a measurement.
{"formula": "Fr2LiEuBr6", "space_group": "Fm-3m", "property": "altermagnetism and spin splitting", "method": {"name": "r²SCAN+rVV10", "program": "dft", "known_error": "Its classing of a given order agreed with a second analysis for all 137 antiferromagnets in our tests, so it is as sure as the calculated order and structure."}, "notes": ["These values belong to the calculated collinear order, which may well not be the real one, and another order would have others.", "In the calculated order, spins are opposed in half of the Eu–Eu pairs at 7.85 Å and in all at 11.10 Å. The real crystal's pattern can be another.", "The values leave out spin–orbit coupling.", "The remaining notes are on the crystal's structure and ground state.", "Nearly all the compounds of Fr from which the hull is built are copies of like elements' compounds, so a missing competing phase is likelier than usual.", "r²SCAN puts Eu's filled 4f levels too high, which narrows the gap of a compound of divalent Eu or closes it, and its volume can be 5% too small. It also binds trivalent Eu too weakly, by about 0.6 eV for each Eu atom beyond its usual error, in our test against measurement.", "Beside the open 4f shell of trivalent Ce, Eu or Yb, the gap in r²SCAN+rVV10 usually opens at the 4f levels, and was 4 to 8 times too narrow in our tests on five oxides.", "r²SCAN+rVV10 can choose the wrong magnetic order, or give one to a crystal that really has none."], "caution": "The crystal's structure or ground state is in some doubt; see the notes after the results.", "structure": {"cell": {"a": 11.102}, "sites": [["Fr", "8c", 0.25, 0.25, 0.25], ["Li", "4a", 0, 0, 0], ["Eu", "4b", 0.5, 0.5, 0.5], ["Br", "24e", 0.2445, 0, 0]], "relaxed_in": "r²SCAN+rVV10", "starting_structure": "a guess, made by putting other elements into another crystal's structure, with its cell estimated from like compounds, by learned potentials and a fit to DFT's volumes"}, "values": {"is_altermagnet": false, "largest_spin_moment_within_a_sphere_μB": 6.25}, "ground_state": {"method": "r²SCAN+rVV10", "program": "dft", "energy_above_hull_meV_per_atom": 0, "magnetic_order": "antiferromagnetic"}, "notes_on_the_results": {"notes": ["It isn't an altermagnet, since a translation takes one spin's atoms to the other's, which makes the two spins' bands the same at every k-point. None of the orders that were searched is one.", "The remaining notes are on the crystal's structure and ground state.", "Its Eu has a moment of about 6 μB, which marks it as trivalent, or nearly so. The real trivalent ion has no moment in its ground state, since its orbital moment, which is left out here, cancels its spin. r²SCAN+rVV10 also puts its one empty majority-spin 4f level at or just above the Fermi level, which closes any real gap or makes it far too narrow.", "The spins lie 7.8 Å or more apart and hardly couple, so they would be paramagnetic at all but the lowest temperatures.", "A distortion to a lower symmetry strains the crystal by up to 1.2%, which is averaged out in the structure that is given."]}}